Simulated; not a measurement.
{"formula": "K2BaCdAs2", "space_group": "Pmc2_1", "property": "Bader charges", "method": {"name": "r²SCAN+rVV10, with Bader's analysis of the density", "program": "our DFT code", "known_error": "In our tests on over 100 crystals, our DFT code's and VASP's mean charges of an element differed by 0.01 e in the median, and by about 0.3 e at most, in perchlorates, where our DFT code's match a calculation with all the electrons."}, "notes": ["Sites are numbered by element in the order of the structure's list, and are given only where an element's atoms differ by 0.05 e or more.", "A Bader charge is not an oxidation state: in a salt it's usually smaller, and in an alloy it also counts how the atoms share the space.", "Our own script averages the atoms' charges, and gives any maximum of the density on a bond between two like atoms of a non-metal or metalloid to those atoms."], "caution": "The crystal's structure or ground state is in some doubt; see the notes after the results.", "values": {"mean_charges_e": {"K": 0.73, "Ba": 1.27, "Cd": 0.27, "As": -1.5}, "charges_of_unlike_sites_e": {"As1": -1.46, "As2": -1.54}, "mean_basin_volumes_Å3": {"K": 22.8, "Ba": 28.2, "Cd": 25.1, "As": 40.9}}, "structure": {"cell": {"a": 4.768, "b": 9.362, "c": 8.092}, "sites": [["K", "2a", 0, 0.1631, 0], ["K", "2b", 0.5, 0.0751, 0.3272], ["Ba", "2a", 0, 0.4433, 0.3504], ["Cd", "2b", 0.5, 0.3183, 0.6932], ["As", "2a", 0, 0.1772, 0.608], ["As", "2b", 0.5, 0.3903, 0.0553]], "relaxed_in": "r²SCAN+rVV10", "starting_structure": "a calculated one, made by putting other elements into a structure from the Materials Project or the Crystallography Open Database and relaxing it with the learned potential PET-OMat"}, "ground_state": {"method": "r²SCAN+rVV10", "program": "our DFT code", "energy_above_hull_meV_per_atom": 0, "magnetic_order": "none"}, "repeats": [{"of": "Bader's analysis", "report": ["The program critic2 divided VASP's r²SCAN+rVV10 density of our DFT code's structure among the atoms by Bader's method.", "Bader charges, in e, as each element's mean: K +0.72, Ba +1.27, Cd +0.26 and As −1.49.", "Where an element's atoms differ, their charges by site are: As1 −1.45 and As2 −1.52."]}], "notes_on_the_results": {"notes": ["The remaining notes are on the crystal's structure and ground state.", "In r²SCAN+rVV10, a gap as narrow as this crystal's is often half the real one, or less."]}, "run_times": {"this_property": ["Our DFT code, r²SCAN+rVV10 single point with Bader charges (12 atoms, 108 k-points): 76 s on 4 vCPUs (Intel Xeon)."]}}